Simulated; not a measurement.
{"formula": "SrLaGaS4", "space_group": "P2_1/m", "property": "surface energy and band edges", "of": {"face": "(0 0 1)", "termination": "Sr, with S at 0.48 Å beneath it as cut"}, "method": {"name": "r²SCAN+rVV10 on a slab, with HSE06 for the band edges that are marked so", "program": "dft", "known_error": "In our tests on ten faces, ionisation energies were on average 0.4 eV off in HSE06 and 0.8 in r²SCAN, and up to 1.1 and 1.7 too low (MgO), and seven faces' affinities 0.3 and 0.4 eV off on average, and up to 0.9 and 1.2; the surface energy is untested."}, "notes": ["The cut breaks 13.7 Sr–S (2.95 to 3.14 Å) bonds per nm², for the two new faces together.", "The slab is bare and stoichiometric. A learned potential (PET-OMat) chose its cut and starting positions, from which r²SCAN+rVV10 relaxed it, with its middle held. A reconstruction may have been missed.", "The remaining notes are on the crystal's structure and ground state.", "The gap in r²SCAN+rVV10 is typically 20 to 30% too narrow, by our tests."], "caution": "Some of these results are doubtful; see the notes after them.", "structure": {"cell": {"a": 6.627, "b": 6.608, "c": 8.152, "beta": 107.62}, "sites": [["Sr", "2e", 0.241, 0.25, 0.4357], ["La", "2e", 0.273, 0.25, 0.9439], ["Ga", "2e", 0.7305, 0.25, 0.8065], ["S", "2e", 0.9218, 0.25, 0.0881], ["S", "2e", 0.9278, 0.25, 0.6268], ["S", "4f", 0.5031, 0.008, 0.2466]], "relaxed_in": "r²SCAN+rVV10", "starting_structure": "a calculated one from the Alexandria database", "slab": {"atoms": 42, "thickness_A": 23.3, "surface_cell": {"a": 6.63, "b": 6.61, "gamma": 90.0}}}, "values": {"surface_energy_J_per_m2": 0.62, "ionisation_energy_eV": 3.78, "electron_affinity_eV": 1.86, "ionisation_energy_hse06_eV": 4.1, "electron_affinity_hse06_eV": 1.69, "gap_at_face_eV": 1.91, "tensile_surface_stress_averaged_over_directions_N_per_m": 0.1, "outer_atoms_move_out_from_slab_middle_A": {"Sr": -0.31}}, "ground_state": {"method": "r²SCAN+rVV10", "program": "dft", "energy_above_hull_meV_per_atom": 44, "magnetic_order": "none"}, "notes_on_the_results": {"notes": ["Relaxed in a learned potential, the crystal itself gains a little by distorting, which may have lowered this surface energy by up to 0.04 J/m²."]}, "run_times": {"this_property": ["The learned potential PET-OMat, first guess at the structure, which DFT may not use (14 atoms): 12 s on 4 vCPUs (AMD EPYC).", "The learned potential PET-OMat, screening and relaxations of candidate slabs, 3 runs (at most 128 atoms): from 67 s (1 face) to 6.3 min (13 faces) on 16 vCPUs, summing to 9.1 min.", "r²SCAN+rVV10 relaxation in a fixed cell, 6 runs (cell with vacuum): from 15 s (28 atoms, 6 k-points, 5 steps) to 48 s (56 atoms, 6 k-points, 5 steps) on 16 vCPUs (AMD EPYC), summing to 2.5 min.", "r²SCAN+rVV10 single point, 7 runs (cell with vacuum): from 12 s (28 atoms, 12 k-points) to 23 s (42 atoms, 16 k-points) on 16 vCPUs (AMD EPYC), summing to 1.9 min.", "r²SCAN+rVV10 single point, 5 runs: from 14 s (14 atoms, 40 k-points) to 28 s (28 atoms, 4 k-points, cell with vacuum) on 4 vCPUs, summing to 1.7 min.", "r²SCAN+rVV10 single point with band energies, 3 runs (cell with vacuum): from 33 s (42 atoms, 16 k-points, bands at 16 k-points) to 53 s (42 atoms, 12 k-points, bands at 20 k-points) on 16 vCPUs (AMD EPYC), summing to 2.1 min.", "r²SCAN+rVV10 single point with band energies, 2 runs (14 atoms, bands at 1 k-point): 9 s (24 k-points) and 10 s (30 k-points) on 4 vCPUs (AMD EPYC).", "HSE06 single point with band energies (14 atoms, 30 k-points, bands at 2 k-points): 23 s on 16 vCPUs (Intel Xeon).", "HSE06 single point, 3 runs (4 k-points, cell with vacuum): from 31 s (28 atoms) to 60 s (42 atoms) on 16 vCPUs (AMD EPYC), summing to 2.1 min.", "Together these used 5.0 vCPU-hours.", "These runs were for 3 cuts of its faces together."]}}